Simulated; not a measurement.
{"formula": "Sr2Zn2Sn3", "space_group": "Cmcm", "property": "relaxed structure and formation energy", "method": {"name": "r²SCAN", "program": "dft", "known_error": "On alloys and other crystals with few anions or none in our tests, it missed measured formation enthalpies by 0.05 eV per atom and volumes by 1.5% on average. Its competing phases and elements may have used any of our builds. Put on one zero, their energies agreed within 0.13 meV per atom in nine of ten, but about one magnetic run in fifty ended in another state."}, "notes": ["A learned potential took the relaxation's first steps, and DFT finished it. No distortion of lower symmetry was looked for, except any that an order of spins or orbitals brings, so the crystal may be unstable against one.", "The values with spin–orbit coupling rest on a further run, with no atom moved. All the others leave it out.", "The hull is built from a list of measured and predicted phases of these elements, in the same method. Most of those were relaxed by a learned potential and then loosely by DFT, which in a few left the potential's cell as it was.", "The states at the Fermi level are averaged over about 0.1 eV.", "A label such as Sr1 counts that element's sites, in the structure's order.", "The formation energy is relative to fcc Sr (ferromagnetic in r²SCAN, unlike the real metal; the moments lower that metal by about 8 meV per Sr atom), hcp Zn and grey Sn.", "Our list of phases has no other structure of this formula, so none was compared.", "r²SCAN puts grey tin, the reference for Sn, about 0.1 eV per atom too far below white tin, the metal (against the real difference in Mehl et al., arXiv:2010.07168). So a metal's formation energy can be about 0.1 eV too high for each Sn atom, as our fit to measured intermetallics also finds, with a wide scatter. That changes its energy above the hull only where elemental Sn is a competing phase."], "structure": {"cell": {"a": 5.056, "b": 20.478, "c": 7.282}, "sites": [["Sr", "4c", 0, 0.0475, 0.25], ["Sr", "4c", 0, 0.8409, 0.25], ["Zn", "8f", 0, 0.307, 0.5681], ["Sn", "4c", 0, 0.2222, 0.25], ["Sn", "8f", 0, 0.4327, 0.0564]], "relaxed_in": "r²SCAN", "before_relaxation": {"source": "a calculated one from the Alexandria database", "space_group": "Cmcm", "cell": {"a": 4.984, "b": 20.885, "c": 7.407}, "sites": [["Sr", "4c", 0, 0.045, 0.25], ["Sr", "4c", 0, 0.8405, 0.25], ["Zn", "8f", 0, 0.3075, 0.5635], ["Sn", "4c", 0, 0.2204, 0.25], ["Sn", "8f", 0, 0.4329, 0.0566]]}}, "values": {"formation_energy_eV_per_atom": -0.473, "energy_above_hull_meV_per_atom": 66, "cohesive_energy_eV_per_atom": 2.8, "band_gap_eV": 0.0, "states_at_fermi_level_per_eV_per_atom": 0.27, "unenhanced_sommerfeld_coefficient_mJ_per_K2_per_mol_of_atoms": 0.65, "density_g_per_cm3": 5.83, "volume_Å3_per_atom": 26.93, "magnetic_order": "none", "formation_energy_with_spin_orbit_eV_per_atom": -0.474, "band_gap_with_spin_orbit_eV": 0.0, "states_at_fermi_level_with_spin_orbit_per_eV_per_atom": 0.28, "dimensions_of_bonding": 3, "is_polar": false, "nearest_neighbours_Å": {"Zn–Zn": 2.65, "Zn–Sn": 2.73, "Sr–Zn": 3.3, "Sr–Sn": 3.4}, "neighbours": {"Sr1": "9 Sn (4 at 3.40, 1 at 3.58 and 4 at 3.73 Å), 4 Zn at 4.13 Å and 5 Sr (2 at 4.13, 1 at 4.23 and 2 at 4.30 Å)", "Sr2": "6 Zn (2 at 3.30 and 4 at 3.50 Å), 8 Sn (4 at 3.45, 2 at 3.51 and 2 at 3.86 Å) and 3 Sr (1 at 4.23 and 2 at 4.30 Å)", "Zn": "1 Zn at 2.65 Å, 4 Sn (1 at 2.73, 1 at 2.89 and 2 at 2.92 Å) and 3 Sr (1 at 3.30 and 2 at 3.50 Å)", "Sn1": "6 Zn (2 at 2.89 and 4 at 2.92 Å) and 5 Sr (2 at 3.51, 1 at 3.58 and 2 at 3.86 Å)", "Sn2": "1 Zn at 2.73 Å, 2 Sn at 2.82 and 2.88 Å and 6 Sr (2 at 3.40, 2 at 3.45 and 2 at 3.73 Å)"}, "lowest_mixture_of_other_formulas": [{"formula": "SrSn2", "space_group": "P6_3mc", "share_of_atoms": 0.468, "formation_energy_eV_per_atom": -0.604, "structure_is_by_analogy": true}, {"formula": "SrZnSn", "space_group": "P6_3/mmc", "share_of_atoms": 0.349, "formation_energy_eV_per_atom": -0.62, "structure_is_from": "the Materials Project"}, {"formula": "Sr4Zn51", "space_group": "R-3", "share_of_atoms": 0.183, "formation_energy_eV_per_atom": -0.219, "structure_is_from": "the Materials Project"}], "energy_above_that_mixture_meV_per_atom": 66}, "notes_on_the_results": {"notes": ["No moments survive from a start with parallel spins.", "It has no gap, as the valence and conduction bands overlap, by at least 0.66 eV.", "With spin–orbit coupling it has no gap, as the valence and conduction bands overlap by at least 0.63 eV. Without it there is none, as they overlap by at least 0.66 eV. The two overlaps come from different k-points, so a change in them needn't all be the coupling's."]}, "run_times": {"relaxation_and_ground_state": ["The learned potential PET-MAD, first guess at the structure, which DFT may not use (14 atoms): 13 s on 4 vCPUs (AMD EPYC).", "r²SCAN single point, 2 runs (14 atoms): 20 s (135 k-points, light settings) and 25 s (36 k-points, spin-polarised) on 4 vCPUs (AMD EPYC).", "r²SCAN single point, 2 runs (14 atoms): 9 s (135 k-points, spin-polarised, light settings) and 36 s (240 k-points) on 16 vCPUs.", "r²SCAN relaxation, 2 runs (14 atoms): 12 s (240 k-points, 4 steps) and 18 s (135 k-points, 7 steps) on 16 vCPUs (AMD EPYC).", "r²SCAN single point with band energies, 4 runs (14 atoms, 120 k-points): from 10 s (bands at 61 k-points) to 29 s (bands at 361 k-points) on 16 vCPUs (AMD EPYC), summing to 66 s.", "r²SCAN single point with density of states (14 atoms, 48 k-points, 384-point k-mesh for the density of states): 9 s on 16 vCPUs (AMD EPYC).", "r²SCAN+SOC single point with density of states (14 atoms, 48 k-points, 384-point k-mesh for the density of states): 40 s on 16 vCPUs (AMD EPYC).", "r²SCAN+SOC single point with band energies (14 atoms, 48 k-points, bands at 14 k-points): 18 s on 16 vCPUs (AMD EPYC).", "Together these used 59 vCPU-minutes."]}}